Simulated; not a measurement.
{"material": "amorphous SiO₂/largely crystalline HfO₂ with an oxide layer of 50% Ac and 50% Zr", "family": "dipole layers between amorphous silica and largely crystalline hafnia", "design": {"dopant": "Zr", "codopant": "Ac", "share": 50}, "added_cations_1e14_per_cm2": {"Ac": 3.63, "Zr": 3.63}, "method": "Learned potentials made this structure. NEP89 quenched the two films, and PET-MAD relaxed them, and then, with every mass set to 25 u, melted the middle of the stack at 5000 K, held it at 3200 K for 4.5 ps, cooled it to 1400 K in 9 ps and then to 100 K, and relaxed it. r²SCAN at 500 eV (PAW, Γ point, dipole correction) then relaxed it for up to 12 steps, towards 0.12 eV/Å. Atoms tagged 0 stayed where the potentials put them, and those tagged 2 moved as one body. The undoped stacks' and crystalline oxides' values were calculated beforehand in the DFT code, with the same PAW files. A threshold shift is the vacuum step of a blank, which is the same stack with a layer of HfO₂, less this stack's.", "check_against_measurements": "This method missed its check: for six elements, differences between mean shifts were 0.32 V off, where 0.25 was allowed and predicting no change gives 0.44. That supports a large change's direction, and not its size. The other quantities are unchecked. No measured shift was compared for Ac. No measured shift was compared for Zr.", "limits": "There is no silicon channel, gate metal or fixed charge, and the layer was put at the interface by hand. The potentials have no explicit long-range electrostatics. PET-MAD's energies favour large dipoles more than r²SCAN's do, so it probably exaggerates differences between layers. The slab's free faces can set its gap. The melt's height is fixed by an assumed volume for each oxide, which the added thickness mostly repeats.", "note": "This is one small glass. Its step scatters from glass to glass by 0.6 to 1.2 V, depending on the layer, so only the mean of many is a prediction. A state's shares are as the DFT code divides it among the atoms, and another division would give other shares.", "zero_of_the_shifts": "The blank only adds HfO₂ to HfO₂, which should shift nothing, yet its vacuum step lies 0.26 ± 0.05 V from that of the stack with no layer, for an unknown cause. So the zero of these shifts is unsure by about that much, and those from the blank were mostly more negative than the measured ones.", "threshold_shift_of_all_cells_V": {"mean": -0.488, "standard_error": 0.071, "cells": 126, "mean_from_the_stack_with_no_layer": -0.225}, "r2SCAN": {"vacuum_step_hafnia_less_silica_eV": -0.984, "slab_gap_eV": 4.291, "highest_filled_state_shares": {"O": 0.95, "Si": 0.01, "Hf": 0.02, "Zr": 0.0, "Ac": 0.01}, "lowest_empty_state_shares": {"O": 0.42, "Si": 0.0, "Hf": 0.58, "Zr": 0.01, "Ac": 0.0}, "threshold_shift_V": -0.355, "largest_force_left_eV_per_angstrom": 0.082, "dopants": {"Ac": {"effective_coordination_number": 5.04, "oxygen_bond_angstrom": 2.522, "share_of_its_oxygens_on_Si": 0.47, "share_of_its_oxygens_on_Hf": 0.53}, "Zr": {"effective_coordination_number": 4.77, "oxygen_bond_angstrom": 2.053, "share_of_its_oxygens_on_Si": 0.47, "share_of_its_oxygens_on_Hf": 0.41}}, "Si_O_Si_bridges": 40, "oxygens_on_one_Si": 16, "O_O_bonds": 0}, "structure_from_the_learned_potentials": {"cell_angstrom": [10.5, 10.5, 30.0], "elements": "O Si O O O O Si O O O Si O O O Si O O Si O Si O Si O O O Si O Si Si O Si Si O O O O Si O O O O O Si O O O O O Si Si Si Si O O O O O O O O Si O O Si Si Si O O Si O Si O Hf O O O Hf Hf Hf O O O Hf Hf O O O Hf Hf O O Hf O O O O Hf O O Hf Hf Hf O O O O O O Hf O Hf O O O O O Hf O Hf Hf O Hf O Hf O O O O O O Hf O Hf O O O O O Hf Hf O O O O Zr O O O Zr O O O Ac Ac Zr O O Ac O O Ac O O Zr O O", "tags": "1010111101100101101110101000101111011100001000010010101001000001011011002222222111221221121211111221122211222111212121212121212122112212121112111111111111111111111111", "positions_angstrom": [[2.311, 4.013, 14.859], [9.276, 6.598, 8.954], [3.386, 0.578, 11.313], [2.996, 5.014, 5.237], [7.137, 1.87, 11.447], [8.17, 4.234, 11.856], [6.653, 6.273, 17.244], [0.014, 8.549, 11.81], [1.563, 6.036, 6.968], [8.774, 6.374, 10.476], [3.284, 0.377, 12.915], [9.256, 2.443, 7.521], [2.486, 1.594, 8.961], [5.359, 2.46, 15.827], [8.118, 1.306, 7.41], [9.332, 2.468, 10.223], [4.505, 6.718, 12.075], [5.619, 5.34, 8.508], [1.165, 10.173, 10.278], [2.63, 0.319, 9.926], [9.662, 5.936, 13.124], [3.418, 9.474, 7.491], [3.147, 9.283, 13.223], [8.483, 7.932, 8.436], [7.359, 2.806, 13.967], [4.455, 5.193, 5.94], [5.246, 6.572, 5.577], [1.819, 4.564, 6.304], [7.079, 3.194, 12.429], [4.248, 5.209, 7.598], [4.847, 1.064, 15.108], [0.228, 3.265, 10.337], [3.557, 5.911, 17.083], [0.121, 4.726, 11.045], [0.328, 7.123, 8.9], [5.726, 4.071, 12.3], [10.279, 10.019, 11.261], [1.21, 2.422, 11.302], [0.644, 3.569, 8.808], [4.739, 2.2, 7.654], [10.146, 8.079, 6.526], [4.772, 8.794, 6.915], [9.253, 5.378, 11.675], [6.522, 4.073, 7.989], [7.016, 1.912, 6.376], [3.622, 9.763, 9.094], [6.17, 6.789, 8.036], [8.901, 10.415, 10.453], [5.922, 2.996, 6.898], [5.887, 7.631, 6.662], [8.136, 1.363, 10.269], [8.675, 8.676, 7.01], [4.547, 1.194, 13.511], [8.685, 10.321, 7.059], [10.246, 0.625, 12.473], [0.257, 4.085, 6.201], [2.465, 3.141, 6.826], [5.786, 6.41, 18.642], [2.119, 8.528, 7.344], [7.323, 1.287, 8.825], [10.026, 3.853, 7.655], [3.101, 0.407, 6.758], [5.366, 3.873, 5.638], [4.756, 5.188, 11.636], [0.922, 7.451, 7.407], [3.006, 4.984, 13.71], [3.284, 4.52, 12.16], [9.201, 5.213, 8.055], [0.716, 1.888, 12.774], [5.149, 5.203, 10.041], [3.167, 1.871, 7.506], [7.318, 8.254, 6.172], [9.663, 2.38, 23.234], [8.308, 9.384, 24.694], [3.057, 5.879, 24.704], [8.307, 5.879, 24.695], [9.676, 5.878, 23.227], [7.006, 4.127, 24.333], [9.675, 9.381, 23.225], [7.242, 5.874, 20.869], [1.896, 7.439, 18.644], [10.023, 4.093, 19.251], [1.761, 7.629, 24.334], [7.012, 7.63, 24.325], [10.031, 2.33, 21.131], [8.249, 0.644, 22.744], [5.858, 2.382, 24.762], [8.623, 2.354, 19.337], [5.91, 7.545, 20.657], [2.999, 4.122, 22.753], [7.486, 4.105, 19.05], [1.753, 0.632, 24.341], [4.362, 5.336, 14.546], [4.303, 8.941, 17.226], [4.711, 5.796, 21.068], [8.117, 1.988, 17.339], [2.936, 9.247, 18.564], [0.605, 2.38, 24.763], [5.528, 4.127, 22.949], [3.596, 2.242, 19.207], [0.763, 4.081, 20.837], [4.423, 5.88, 23.231], [0.28, 4.127, 22.951], [5.868, 5.885, 24.754], [6.238, 4.815, 16.556], [7.207, 2.487, 20.842], [3.012, 7.632, 22.749], [5.527, 0.634, 22.949], [4.411, 2.381, 23.24], [2.827, 2.952, 17.417], [0.969, 0.675, 20.618], [10.103, 5.873, 21.161], [5.869, 9.378, 24.755], [5.886, 10.348, 15.25], [5.538, 7.631, 22.937], [7.637, 0.434, 19.53], [7.006, 0.632, 24.332], [4.704, 2.386, 21.071], [4.423, 9.381, 23.233], [9.019, 9.447, 19.427], [3.049, 2.383, 24.722], [1.056, 7.479, 20.676], [8.25, 4.121, 22.745], [6.05, 4.187, 20.558], [0.616, 5.883, 24.758], [2.018, 2.525, 20.477], [3.057, 9.383, 24.705], [2.04, 5.64, 20.378], [0.279, 0.634, 22.95], [2.998, 0.643, 22.754], [3.668, 6.068, 19.09], [7.384, 8.34, 19.589], [1.754, 4.127, 24.34], [8.3, 2.382, 24.713], [10.024, 7.511, 19.293], [0.29, 7.63, 22.94], [5.424, 9.434, 21.258], [8.263, 7.632, 22.74], [6.047, 0.779, 20.79], [8.696, 5.72, 19.498], [1.923, 9.329, 20.516], [0.615, 9.377, 24.756], [4.56, 4.075, 19.044], [9.169, 9.176, 17.413], [7.509, 3.259, 15.916], [0.402, 6.494, 15.924], [9.214, 4.215, 15.744], [1.976, 1.178, 13.543], [4.08, 4.171, 16.296], [1.504, 9.34, 16.941], [4.97, 0.742, 19.049], [4.11, 7.925, 19.723], [2.139, 7.591, 11.628], [4.132, 7.817, 15.146], [0.216, 7.833, 17.274], [3.438, 0.692, 15.811], [2.269, 0.679, 18.804], [1.37, 1.279, 16.369], [10.173, 0.761, 19.104], [0.122, 3.013, 13.725], [6.572, 9.763, 17.345], [1.999, 6.268, 13.639], [10.05, 9.45, 21.133], [0.109, 4.984, 14.6], [6.316, 7.464, 16.205], [8.236, 6.352, 17.641]]}, "structure_after_r2SCAN": {"cell_angstrom": [10.5, 10.5, 30.0], "elements": "O Si O O O O Si O O O Si O O O Si O O Si O Si O Si O O O Si O Si Si O Si Si O O O O Si O O O O O Si O O O O O Si Si Si Si O O O O O O O O Si O O Si Si Si O O Si O Si O Hf O O O Hf Hf Hf O O O Hf Hf O O O Hf Hf O O Hf O O O O Hf O O Hf Hf Hf O O O O O O Hf O Hf O O O O O Hf O Hf Hf O Hf O Hf O O O O O O Hf O Hf O O O O O Hf Hf O O O O Zr O O O Zr O O O Ac Ac Zr O O Ac O O Ac O O Zr O O", "tags": "1010111101100101101110101000101111011100001000010010101001000001011011002222222111221221121211111221122211222111212121212121212122112212121112111111111111111111111111", "positions_angstrom": [[2.449, 3.866, 14.789], [9.276, 6.598, 8.954], [3.429, 0.618, 11.267], [2.996, 5.014, 5.237], [7.184, 1.84, 11.434], [8.286, 4.18, 11.848], [6.878, 6.182, 17.129], [0.018, 8.522, 11.768], [1.563, 6.036, 6.968], [8.783, 6.355, 10.474], [3.361, 0.357, 12.859], [9.256, 2.443, 7.521], [2.486, 1.594, 8.961], [5.525, 2.309, 15.787], [8.118, 1.306, 7.41], [9.368, 2.443, 10.207], [4.6, 6.682, 12.127], [5.619, 5.34, 8.508], [1.182, 10.169, 10.256], [2.64, 0.319, 9.92], [9.716, 5.939, 13.118], [3.418, 9.474, 7.491], [3.25, 9.257, 13.112], [8.483, 7.932, 8.436], [7.48, 2.734, 13.928], [4.455, 5.193, 5.94], [5.246, 6.572, 5.577], [1.819, 4.564, 6.304], [7.175, 3.161, 12.413], [4.248, 5.209, 7.598], [4.968, 0.957, 15.01], [0.253, 3.258, 10.339], [3.773, 5.783, 16.994], [0.175, 4.734, 11.028], [0.328, 7.123, 8.9], [5.853, 4.074, 12.281], [10.298, 9.992, 11.225], [1.257, 2.411, 11.273], [0.644, 3.569, 8.808], [4.739, 2.2, 7.654], [10.146, 8.079, 6.526], [4.772, 8.794, 6.915], [9.309, 5.376, 11.677], [6.522, 4.073, 7.989], [7.016, 1.912, 6.376], [3.622, 9.763, 9.094], [6.17, 6.789, 8.036], [8.929, 10.392, 10.406], [5.922, 2.996, 6.898], [5.887, 7.631, 6.662], [8.17, 1.342, 10.253], [8.675, 8.676, 7.01], [4.625, 1.192, 13.431], [8.685, 10.321, 7.059], [10.275, 0.606, 12.424], [0.257, 4.085, 6.201], [2.465, 3.141, 6.826], [6.017, 6.291, 18.535], [2.119, 8.528, 7.344], [7.323, 1.287, 8.825], [10.026, 3.853, 7.655], [3.101, 0.407, 6.758], [5.366, 3.873, 5.638], [4.845, 5.164, 11.645], [0.922, 7.451, 7.407], [3.094, 4.864, 13.648], [3.392, 4.443, 12.085], [9.201, 5.213, 8.055], [0.78, 1.837, 12.734], [5.183, 5.213, 10.037], [3.167, 1.871, 7.506], [7.318, 8.254, 6.172], [9.909, 2.26, 23.095], [8.554, 9.264, 24.555], [3.304, 5.76, 24.565], [8.554, 5.76, 24.557], [9.922, 5.759, 23.088], [7.253, 4.008, 24.194], [9.922, 9.261, 23.086], [7.496, 5.763, 20.723], [2.14, 7.308, 18.539], [10.278, 3.959, 19.106], [2.007, 7.51, 24.195], [7.259, 7.511, 24.186], [10.264, 2.208, 21.0], [8.496, 0.524, 22.605], [6.104, 2.262, 24.623], [8.859, 2.227, 19.231], [6.152, 7.436, 20.492], [3.246, 4.003, 22.614], [7.731, 3.97, 18.916], [1.999, 0.512, 24.202], [4.464, 5.238, 14.449], [4.603, 8.835, 17.114], [4.968, 5.676, 20.948], [8.313, 1.832, 17.236], [3.209, 9.116, 18.401], [0.852, 2.26, 24.624], [5.775, 4.008, 22.81], [3.842, 2.127, 19.081], [1.004, 3.961, 20.698], [4.67, 5.761, 23.092], [0.526, 4.008, 22.812], [6.114, 5.766, 24.615], [6.414, 4.734, 16.442], [7.442, 2.378, 20.727], [3.258, 7.512, 22.611], [5.774, 0.514, 22.81], [4.658, 2.262, 23.102], [3.025, 2.851, 17.339], [1.221, 0.552, 20.47], [10.343, 5.744, 21.027], [6.115, 9.259, 24.616], [5.978, 10.197, 15.036], [5.785, 7.512, 22.798], [7.906, 0.318, 19.451], [7.252, 0.513, 24.194], [4.938, 2.259, 20.95], [4.669, 9.262, 23.094], [9.261, 9.32, 19.289], [3.295, 2.263, 24.583], [1.309, 7.364, 20.542], [8.496, 4.001, 22.606], [6.294, 4.079, 20.42], [0.862, 5.764, 24.619], [2.254, 2.408, 20.355], [3.303, 9.263, 24.566], [2.277, 5.512, 20.271], [0.526, 0.515, 22.811], [3.245, 0.524, 22.616], [3.9, 5.94, 18.976], [7.609, 8.247, 19.415], [2.001, 4.008, 24.201], [8.546, 2.262, 24.574], [10.263, 7.395, 19.172], [0.536, 7.511, 22.802], [5.667, 9.318, 21.124], [8.509, 7.513, 22.601], [6.286, 0.662, 20.65], [8.946, 5.588, 19.36], [2.158, 9.204, 20.383], [0.862, 9.258, 24.618], [4.797, 3.957, 18.939], [9.449, 9.08, 17.286], [7.666, 3.165, 15.875], [0.628, 6.314, 15.889], [9.342, 4.141, 15.711], [2.031, 1.109, 13.488], [4.24, 4.068, 16.181], [1.771, 9.203, 16.84], [5.246, 0.653, 18.908], [4.33, 7.793, 19.617], [2.14, 7.515, 11.621], [4.522, 7.817, 14.905], [0.475, 7.714, 17.169], [3.578, 0.556, 15.71], [2.542, 0.548, 18.709], [1.502, 1.168, 16.36], [10.434, 0.656, 18.948], [0.185, 2.964, 13.673], [6.855, 9.762, 17.155], [2.023, 6.085, 13.549], [10.288, 9.342, 21.0], [0.223, 4.905, 14.529], [6.61, 7.386, 16.095], [8.46, 6.212, 17.53]]}, "run_times": ["melt and quench of 2 cells with the learned potential PET-MAD, 64 runs (166 atoms): 3,029 to 5,940 s each on 4 vCPUs (AMD EPYC, Intel Xeon).", "r²SCAN relaxation, 128 runs (166 atoms): 300 to 3,095 s each on 16 vCPUs (AMD EPYC, Intel Xeon).", "HSE06 single point, 4 runs (166 atoms): 790 to 1,558 s each on 16 vCPUs (AMD EPYC, Intel Xeon)."]}